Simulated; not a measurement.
{"formula": "C15H13FN2O", "space_group": "C2", "property": "effective masses", "method": {"name": "r²SCAN+rVV10 without spin–orbit coupling or phonons, as the bare bands' conductivity masses, averaged over each edge's carriers at 300 K", "program": "The DFT code and BoltzTraP2 26.3.1"}, "notes": ["A carrier's mass is the harmonic mean over directions.", "The distance to the next band is the least at one k-point, among the states within 0.1 eV of the edge.", "Values are capped at 50 mₑ. A heavier mass is only rough, and the interpolation's noise can make it far too light.", "Coordinates of k are in the reciprocal axes of the conventional cell.", "The remaining notes are on the crystal's structure and ground state.", "In a crystal of molecules, the gap in r²SCAN+rVV10 was typically 35 to 45% narrower than by G₀W₀ in our tests."], "structure": {"cell": {"a": 20.019, "b": 5.064, "c": 13.149, "beta": 115.23}, "sites": [["C", "4c", 0.0057, 0, 0.1328], ["C", "4c", 0.0257, 0.2555, 0.7416], ["C", "4c", 0.0215, 0.2141, 0.2068], ["C", "4c", 0.0552, 0.841, 0.8897], ["C", "4c", 0.0869, 0.1005, 0.7624], ["C", "4c", 0.0825, 0.3941, 0.2262], ["C", "4c", 0.1017, 0.8918, 0.8376], ["C", "4c", 0.1152, 0.8933, 0.4878], ["C", "4c", 0.1367, 0.721, 0.5788], ["C", "4c", 0.1595, 0.1088, 0.493], ["C", "4c", 0.1867, 0.5525, 0.2126], ["C", "4c", 0.2014, 0.7661, 0.675], ["C", "4c", 0.2086, 0.5827, 0.1151], ["C", "4c", 0.224, 0.1557, 0.5892], ["C", "4c", 0.2446, 0.9877, 0.6814], ["H", "4c", 0.0425, 0.966, 0.0931], ["H", "4c", 0.0666, 0.6751, 0.9469], ["H", "4c", 0.064, 0.8596, 0.4138], ["H", "4c", 0.0842, 0.5743, 0.2734], ["H", "4c", 0.1217, 0.1424, 0.72], ["H", "4c", 0.1026, 0.5516, 0.5748], ["H", "4c", 0.1492, 0.7667, 0.8547], ["H", "4c", 0.1439, 0.2445, 0.4229], ["H", "4c", 0.1669, 0.7474, 0.2243], ["H", "4c", 0.178, 0.2058, 0.0677], ["H", "4c", 0.2193, 0.3625, -0.0091], ["H", "4c", 0.218, 0.6297, 0.7453], ["H", "4c", 0.2424, 0.8266, 0.4069], ["O", "4c", 0.2362, 0.794, 0.1043], ["N", "4c", 0.1309, 0.3488, 0.1893], ["N", "4c", 0.1978, 0.3734, 0.0488], ["F", "4c", 0.0105, 0.4539, 0.6666]], "relaxed_in": "r²SCAN+rVV10", "starting_structure": "a measured one from the Crystallography Open Database"}, "values": {"electron_mass_mₑ": 3.1, "electron_masses_by_direction_mₑ": {"along b": 1.7, "at 24° from the normal to the ab plane": 3.1, "along [10−1]": 20}, "electron_density_of_states_mass_mₑ": 3.1, "effective_density_of_conduction_states_at_300_K_per_cm3": 1.4e+20, "conduction_bottom_at": "zone-boundary point k = (1, 0, 0)", "distance_to_the_next_conduction_band_eV": 0.04, "hole_mass_mₑ": 4.0, "hole_masses_by_direction_mₑ": {"along b": 1.4, "at 6° from a": "over 50", "at 6° from the normal to the ab plane": "over 50"}, "hole_density_of_states_mass_mₑ": 9.4, "effective_density_of_valence_states_at_300_K_per_cm3": 7.3e+20, "valence_top_at": "zone-boundary point k = (0.5, 0.5, 0)", "distance_to_the_next_valence_band_eV": 0.0}, "ground_state": {"method": "r²SCAN+rVV10", "program": "dft", "energy_above_hull_meV_per_atom": 225, "magnetic_order": "none"}, "notes_on_the_results": {"notes": ["Holes, whose edge lies at the zone-boundary point k = (0.5, 0.5, 0): 1.35 mₑ along b, 64 at 6° from a and 400 at 6° from the normal to the ab plane, with a harmonic mean of 3.95. Their density-of-states mass, with all bands and valleys, is 9.42 mₑ. At the edge's own wavevector, the next band lies 0.02 eV lower. Among the states within 0.1 eV of the edge, that vertical distance falls to zero.", "The remaining notes are on the crystal's structure and ground state.", "Its volume ends 8% smaller than in the measured structure from which it began. The calculation leaves out thermal and zero-point expansion."], "on_the_method": {"known_error": "We have no test on crystals of molecules or on bands as narrow as its electrons' and holes', whose masses depend strongly on the functional, and whose real carriers often hop as small polarons."}}, "run_times": {"this_property": ["r²SCAN+rVV10 single point with band energies, 5 runs (64 atoms, 24 k-points): from 41 s (bands at 34 k-points) to 3.5 min (bands at 320 k-points) on 16 vCPUs (Intel Xeon), summing to 10 min.", "BoltzTraP2, band interpolation and Boltzmann transport (64 atoms, 10 bands, 468 irreducible k-points): 5 s on 4 vCPUs (AMD EPYC).", "Together these used 2.8 vCPU-hours."]}}